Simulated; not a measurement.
{"step": "TiCpCl3* + SiH3* → TiCpCl2* + SiH3Cl*", "abbreviations": {"Cp": "cyclopentadienyl, C5H5"}, "face": "TiSi(210)", "about": "Part of a network of reactions for the thermal atomic layer deposition of TiSi on itself. The slab was cut from the crystal at rev-vdW-DF2's lattice (a = 6.520, b = 3.632, c = 4.994 Å), and is 8.2 Å thick, with its lowest 56% of atoms held and Si outermost. In rev-vdW-DF2 it had the lowest surface energy of 38 endings of 9 low-index faces that aren't polar, each in its smallest cell, at chemical potentials midway between those of the film's equilibria with its two neighbouring solids. In rev-vdW-DF2's tests of this slab with Cl, CO and an adatom, a finer k-mesh than the energies' moved an energy of adsorption by up to 0.005 eV (0.3%), a wider cell (where the site was the same) by 0.006 eV (0.4%), and more held layers by 0.03 eV (1.6%), where the percentages are of those energies' mean size.", "method": "Plane-wave PAW DFT in our DFT code. rev-vdW-DF2 made the structures and vibrations, from starts that learned potentials proposed, and r²SCAN+rVV10, optB88-vdW and RPBE are single points on those structures. optB88-vdW is close kin to rev-vdW-DF2, so their agreement shows little, and RPBE has no dispersion, so it binds large fragments too weakly. A star marks what is adsorbed. Each fragment is alone in its cell on a clean face, where a film that grows is crowded and rough. Energies are electronic, with no zero-point energy unless they say so. The slab is Ti64Si64, with its lowest 72 atoms held, in a cell of 1.95 nm² by 27.5 Å, with a dipole correction. Its k-mesh is 2×2 shifted for structures and 2×2 shifted for energies, which are extrapolated from a Gaussian smearing of 0.2 eV. Each energy had a search for lower electronic states. rev-vdW-DF2's also tested for a magnet, and the other methods have spin only where it found one. Wavenumbers are with the slab held still, so by the reduced mass the stretch of a bond to one of its atoms is too low, by up to about half where that atom is much the lighter. Reactants and products are each at their lowest found, and apart, from runs that aren't among those timed here. For a metal complex that any cycle doses, a whole silane, H2, O2, O3 and N2O, that is only among the forms in which it lands from the gas. Atoms count as bonded within 1.22 times the sum of their covalent radii plus 0.1 Å, and hollows of different stacking aren't told apart.", "search": "The learned potential PET-MAD began 18 scans and 40 guesses with the bonds half made, and refined the lowest, which it also tried at 24 other places. Another learned potential climbed from 32 copies of the lowest tops. DFT tried 1 of the lowest paths, and a lower one may exist. Moves between sites and conformers are taken to be faster than the step. One calculator jumped between all these structures, which is the likely cause of any warning on its trajectory's energy.", "known_errors": ["Against 15 barriers of small molecules on Ru, Rh, Ir and NiAl, derived from measurements (three are those of functionals that match molecular beams, one of them RPBE), the mean absolute error was 0.41 eV (46% of the mean size) in rev-vdW-DF2, 0.50 (55%) in r²SCAN+rVV10, 0.35 (39%) in optB88-vdW and 0.16 (18%) in RPBE. On average rev-vdW-DF2 put the 7 from the gas 0.56 eV (77%) too low, the 5 splittings on the surface 0.29 eV (31%) too low and the 3 recombinations 0.28 eV (22%) too high. In rev-vdW-DF2, 29 differences between them of over 0.2 eV (0.87 on average) were 58% off, and 86% had the right sign. So rev-vdW-DF2 missed our pass mark (0.2 eV and 25%, with differences under 50% off and 85% right in sign). RPBE met it. Trends between faces are barely tested. No measured case had a halogen, a precursor or a large ligand, or was on Mo or a silicide.", "In all 26 whole reactions that were checked against tabulated enthalpies (of metal halides, carbonyls and RuO₄), all four methods put the way from the gaseous precursor to the film too far uphill, by a mean 1.6 to 1.9 eV a molecule (47% to 57% of the mean size). Their spread doesn't show this error, and how it's shared among the steps is unknown.", "A random 162 steps were searched again on PET-MAD alone, about three times as hard and from another seed. In rev-vdW-DF2 its top was over 0.1 eV lower (about 14% of a typical barrier) in 24, and that much higher in 11. Only 10 of the lower ones were converged saddles that lead to the products, and those were at most 0.5 eV lower.", "As a test of the program alone, VASP made r²SCAN+rVV10 single points on the same structures for 1099 steps of smaller fragments without spin. Its barriers differed from our DFT code's by a mean 0.004 eV (0.6% of their mean size), and by at most 0.03."], "outcome": "The top is a saddle that was converged on DFT's forces, with a negative curvature along its mode. DFT relaxations from its two sides gave the structures before and after it. Those could stop at 0.05 eV/Å, so either may be a shelf and no true minimum.", "top_above_the_reactants_eV": {"rev-vdW-DF2": 0.23, "r²SCAN+rVV10": 0.25, "optB88-vdW": 0.26, "RPBE": 0.24, "range": "0.03 eV, 12% of their mean size (0.03 eV without RPBE)"}, "reaction_energy_eV": {"rev-vdW-DF2": -0.3, "r²SCAN+rVV10": -0.27, "optB88-vdW": -0.18, "RPBE": -0.24, "range": "0.12 eV, 48% of their mean size (0.12 eV without RPBE)", "signs": "agree"}, "rates": {"about": "By transition-state theory, at kT/h over the highest in free energy of the top and the two sides, with no tunnelling, diffusion or count of equivalent paths. Where two fragments meet, a constant is per site, and is to be multiplied by both coverages. The adsorbate's atoms vibrate harmonically on a rigid slab, with imaginary modes and those under 50 cm⁻¹ raised to that, which understates the entropy of what is loosely bound.", "°C": [200, 300, 400], "forward": {"rev-vdW-DF2_zero_point_change_to_the_top_eV": 0.0, "rev-vdW-DF2_prefactor_over_the_top_at_300_°C_per_s": "2.3e+12", "log10_rate_constant_per_s": {"rev-vdW-DF2": [9.9, 10.3, 10.6], "r²SCAN+rVV10": [9.7, 10.1, 10.5], "optB88-vdW": [9.6, 10.1, 10.4], "RPBE": [9.9, 10.3, 10.6], "range": [0.3, 0.2, 0.2], "range_without_RPBE": [0.3, 0.2, 0.2]}}, "backward": {"rev-vdW-DF2_zero_point_change_to_the_top_eV": 0.01, "rev-vdW-DF2_prefactor_over_the_top_at_300_°C_per_s": "4.9e+12", "log10_rate_constant_per_s": {"rev-vdW-DF2": [6.9, 8.0, 8.7], "r²SCAN+rVV10": [7.0, 8.0, 8.7], "optB88-vdW": [7.9, 8.7, 9.3], "RPBE": [7.5, 8.4, 9.1], "range": [1.0, 0.7, 0.6], "range_without_RPBE": [1.0, 0.7, 0.6]}}}, "in_rev-vdW-DF2": {"apart": {"TiCpCl3*": "Ti to 1 Si; Cl to 1 Ti (×3)", "SiH3*": "Si to 1 Si and 2 Ti; H to 1 Ti (×2)", "TiCpCl2*": "Ti to 2 Si and 3 Ti; Cl to 1 Ti (×2)", "SiH3Cl*": "Si to 1 Si and 2 Ti; H to 1 Ti (×2); Cl to 1 Ti"}, "along_the_path": {"before": {"eV_against_the_top_on_the_structures_mesh": -0.17, "parting_Ti1–Cl14_Å": 2.61, "forming_Cl14–Si15_Å": 3.73, "bonded": "Ti to 1 Si; Cl to 1 Ti (×3); Si to 1 Si and 2 Ti; H to 1 Ti (×2)"}, "top": {"eV_against_the_top_on_the_structures_mesh": 0.0, "parting_Ti1–Cl14_Å": 3.62, "forming_Cl14–Si15_Å": 2.77, "bonded": "Ti to 1 Si and 1 Ti; Cl to 1 Ti (×3); Si to 1 Si and 2 Ti; H to 1 Ti (×2)"}, "after": {"eV_against_the_top_on_the_structures_mesh": -0.08, "parting_Ti1–Cl14_Å": 3.75, "forming_Cl14–Si15_Å": 2.28, "bonded": "Ti to 1 Si and 1 Ti; Cl to 1 Ti (×3); Si to 1 Si and 2 Ti; H to 1 Ti (×2)"}}, "at_the_top": {"bonds_to_the_slab_Å": {"Ti1–Si(s)": [2.44], "Ti1–Ti(s)": [3.18], "Cl12–Ti(s)": [2.73], "Cl13–Ti(s)": [2.43], "Cl14–Ti(s)": [2.42], "Si15–Si(s)": [2.43], "Si15–Ti(s)": [2.52, 2.63], "H17–Ti(s)": [1.95], "H18–Ti(s)": [1.83]}, "own_bonds_Å": {"Ti1–C2": 2.35, "Ti1–C4": 2.36, "C2–C4": 1.42, "Ti1–C6": 2.38, "C4–C6": 1.42, "Ti1–C8": 2.39, "C6–C8": 1.42, "Ti1–C10": 2.36, "C2–C10": 1.42, "C8–C10": 1.42, "Ti1–Cl12": 2.31, "Ti1–Cl13": 2.33, "Si15–H16": 1.49, "Si15–H17": 1.62, "Si15–H18": 1.63}, "bader_charge_e": -1.01, "bader_charges_e": {"Ti1": 1.55, "C2": -0.14, "C4": -0.15, "C6": -0.15, "C8": -0.12, "C10": -0.14, "Cl12": -0.64, "Cl13": -0.64, "Cl14": -0.66, "Si15": 1.59}, "work_function_eV": {"clean": 4.58, "with_it": 4.37}, "d_band_centre_of_the_bonded_atoms_when_clean_eV": 1.03, "largest_move_of_a_slab_atom_Å": 0.27, "wavenumbers_cm-1": "86i 51 64 73 81 89 110 124 134 148 161 187 206 220 236 279 280 308 340 353 396 504 545 548 593 595 687 791 806 815 830 830 891 904 1006 1008 1051 1055 1122 1196 1248 1353 1355 1361 1422 1426 1427 1458 2169 3110 3135 3138 3152 3164", "structure_Å": "Ti1 0.00 0.00 2.21; C2 1.03 0.98 4.08; H3 0.72 1.99 4.36; C4 2.06 0.66 3.15; H5 2.71 1.36 2.65; C6 2.10 -0.76 3.04; H7 2.79 -1.33 2.40; C8 1.10 -1.30 3.88; H9 0.87 -2.36 3.99; C10 0.43 -0.23 4.52; H11 -0.41 -0.31 5.21; Cl12 -1.77 1.48 2.06; Cl13 -1.27 -1.95 2.11; Cl14 0.89 3.51 2.05; Si15 0.04 6.07 1.41; H16 0.27 6.51 2.82; H17 -1.52 5.63 1.51; H18 1.59 5.84 0.97; Ti(s) -1.00 -1.70 -0.29; Si(s) 0.77 0.15 -0.10; Ti(s) -1.41 1.46 -0.64; Ti(s) 1.54 2.72 -0.14; Ti(s) 1.18 5.86 -0.82; Ti(s) -1.95 6.15 -0.32; Si(s) -0.19 8.00 -0.05"}}, "notes": ["Whatever has over nine atoms other than H is in a wider cell than the rest. Each energy is taken against its own cell's clean slab."], "run_times": ["a search for a fragment's poses with the learned potential PET-MAD (142 atoms): 2,064 s on 16 vCPUs (Intel Xeon).", "a search for a step's saddles with the learned potential PET-MAD (146 atoms): 2,588 s on 16 vCPUs (AMD EPYC).", "rev-vdW-DF2 search for a saddle and its ends in our DFT code, with the learned potential PET-MAD choosing the steps (146 atoms): 1,188 s on 16 vCPUs (AMD EPYC).", "rev-vdW-DF2 relaxation of a slab in our DFT code (128 atoms): 98 s on 16 vCPUs (AMD EPYC).", "rev-vdW-DF2 single point on a slab in our DFT code, with a search for lower electronic states, 3 runs (128 to 146 atoms): 168 to 560 s each on 16 vCPUs (AMD EPYC, Intel Xeon).", "r²SCAN+rVV10 single point on a slab in our DFT code, with a search for lower electronic states, 2 runs (128 to 146 atoms): 308 to 363 s each on 16 vCPUs (AMD EPYC, Intel Xeon).", "optB88-vdW single point on a slab in our DFT code, with a search for lower electronic states, 2 runs (128 to 146 atoms): 154 to 226 s each on 16 vCPUs (Intel Xeon).", "RPBE single point on a slab in our DFT code, with a search for lower electronic states, 2 runs (128 to 146 atoms): 49 to 82 s each on 16 vCPUs (AMD EPYC).", "searches for saddles and their ends with a learned potential, and not DFT (146 atoms): 26 s on one shared H100.", "rev-vdW-DF2 force constants of an adsorbate by finite differences in our DFT code, 3 runs (146 atoms): 1,527 to 2,885 s each on 16 vCPUs (AMD EPYC, Intel Xeon)."]}